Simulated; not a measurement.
{"formula": "Fe13O15", "space_group": "P-1", "property": "magnetic ground state among collinear orders", "method": {"name": "r²SCAN+U (U = 2.5 eV on Fe)", "program": "dft", "known_error": "On oxides and halides with a U in our tests, it told rightly whether a magnet has a net moment or is an antiferromagnet in 158 of 184, missed measured ordered moments by 0.3 μB on average, and gave an order to 10 of 11 that really have none. Its competing phases and elements may have used one too. Put on one zero, their energies agreed within 0.13 meV per atom in nine of ten, but about one magnetic run in fifty ended in another state."}, "notes": ["The moments are spins alone, and a site's is that within a sphere whose radius is about 0.4 of its atom's shortest bond.", "A label such as Fe1 counts that element's sites, in the structure's order.", "In our tests on oxides, the gap in r²SCAN with a U missed measured ones by 0.5 eV on average, and was about as often too wide as too narrow."], "caution": "Some of these results are doubtful; see the notes after them.", "structure": {"cell": {"a": 5.225, "b": 6.834, "c": 9.097, "alpha": 72.24, "beta": 72.92, "gamma": 82.66}, "sites": [["Fe", "1a", 0, 0, 0], ["Fe", "2i", 0.1073, 0.771, 0.4734], ["Fe", "2i", 0.2107, 0.2015, 0.2039], ["Fe", "2i", 0.2467, 0.6042, 0.9423], ["Fe", "2i", 0.3257, 0.012, 0.6663], ["Fe", "2i", 0.4085, 0.4069, 0.3966], ["Fe", "2i", 0.4651, 0.7867, 0.1414], ["O", "1g", 0, 0.5, 0.5], ["O", "2i", 0.0979, 0.909, 0.2399], ["O", "2i", 0.1361, 0.2811, 0.9864], ["O", "2i", 0.1789, 0.7352, 0.691], ["O", "2i", 0.252, 0.103, 0.4307], ["O", "2i", 0.3739, 0.4729, 0.1688], ["O", "2i", 0.4066, 0.9023, 0.8983], ["O", "2i", 0.4983, 0.2875, 0.6132]], "relaxed_in": "r²SCAN+U (U = 2.5 eV on Fe)", "starting_structure": "a calculated one from the Materials Project"}, "values": {"magnetic_order": "antiferromagnetic", "kind_of_order_is_decided_in_this_method": true, "net_moment_μB_per_formula_unit": 0.0, "site_moments_μB": {"Fe1": [3.41, -3.41], "Fe2": [3.84, -3.84], "Fe3": [3.95, -3.95], "Fe4": [3.39, -3.39], "Fe5": [3.44, -3.44], "Fe6": [3.4, -3.4], "Fe7": [3.4, -3.4], "O2": [0.15, -0.15], "O3": [0.1, -0.1], "O4": [0.06, -0.06], "O6": [0.1, -0.1], "O7": [0.08, -0.08], "O8": [0.13, -0.13]}, "list_of_orders": [{"order": "the ground state's order (spins opposed in none of the Fe4–Fe4 pairs at 2.89 Å, half of the Fe2–Fe6 pairs at 2.90 Å, none of the Fe6–Fe7 pairs at 2.90 Å, none of the Fe2–Fe5 pairs at 2.94 Å, all of the Fe2–Fe3 pairs at 2.97 Å, all of the Fe2–Fe2 pairs at 3.88 Å, all of the Fe4–Fe7 pairs at 4.12 Å and all of the Fe3–Fe5 pairs at 4.20 Å)", "energy_meV_per_magnetic_atom": -59}, {"order": "spins opposed in none of the Fe4–Fe4 pairs at 2.89 Å, half of the Fe2–Fe6 pairs at 2.90 Å, all of the Fe6–Fe7 pairs at 2.90 Å, none of the Fe2–Fe5 pairs at 2.94 Å, all of the Fe2–Fe3 pairs at 2.97 Å, all of the Fe2–Fe2 pairs at 3.88 Å, none of the Fe4–Fe7 pairs at 4.12 Å and all of the Fe3–Fe5 pairs at 4.20 Å", "energy_meV_per_magnetic_atom": -39}, {"order": "spins opposed in none of the Fe4–Fe4 pairs at 2.89 Å, half of the Fe2–Fe6 pairs at 2.90 Å, none of the Fe6–Fe7 pairs at 2.90 Å, none of the Fe2–Fe5 pairs at 2.94 Å, none of the Fe2–Fe3 pairs at 2.97 Å, all of the Fe2–Fe2 pairs at 3.88 Å, all of the Fe4–Fe7 pairs at 4.12 Å and none of the Fe3–Fe5 pairs at 4.20 Å", "energy_meV_per_magnetic_atom": -37}, {"order": "parallel spins", "energy_meV_per_magnetic_atom": 0}]}, "ground_state": {"method": "r²SCAN+U", "program": "dft", "energy_above_hull_meV_per_atom": 51}, "notes_on_the_results": {"notes": ["By their coarse meshes of k-points, the list's energies can be several meV off.", "The lowest calculated mixture of competing phases rests on the fitted energy of Fe, with which that metal's compounds are usually off by 0.1 eV for each of its atoms, and seldom by over 0.3. Alloys and other metal-rich compounds of Fe are left out in r²SCAN+U, and one of them might lower the mixture.", "Spins are parallel out to 2.89 Å, and opposed in all of the Fe2–Fe6 pairs at 2.93 Å and in none of the Fe2–Fe5 pairs at 2.93 Å. The pairs that O bridges at over 140° are Fe–O–Fe at 3.85 to 4.59 Å (164 to 180°), all opposed.", "This is the lowest state found from 57 collinear starts. The list's distances and energies, per Fe, are from rougher runs with fewer k-points, on the structure relaxed from parallel spins. With the two compared states relaxed and with the full k-points, this state lies 65 meV per Fe below parallel spins. The list leaves out further states, from −35 up.", "The electrons with a U may settle in several states, and this is the lowest that a search found in this cell."]}}